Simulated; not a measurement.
{"formula": "Ca2Ta2O7", "space_group": "C2/m", "property": "point defect", "of": {"defect": "Nd on Ca's site"}, "method": {"name": "r²SCAN supercell at one k-point, searched from several starting structures in PBEsol, corrected for its size, and set against HSE06's band edges, with the 4f electrons of Nd held in the core, as many as Nd³⁺ has", "program": "VASP 6.6.1, with our DFT code for the band edges and the permittivity, and pydefect 0.10.1 for the correction", "known_error": "This sort of defect wasn't checked systematically, but donors' levels deeper than 0.1 eV were 0.4 eV from measured ones on average, and anion vacancies' 0.6 eV; any level at which the 4f shell of Nd gains or loses an electron is missing, and so is any charge that needs one; formation energies were 0.5 eV off for Schottky and Frenkel pairs, nearly all in halides, and a like calculation of neutral oxygen vacancies was 0.8 eV off."}, "notes": ["Charges from +1 to −1 were calculated, in a supercell of 66 atoms whose images lie 9.7 Å apart. There, at one mean-value k-point, away from Γ, VASP relaxed eleven defect structures with PBEsol, and then, with r²SCAN, the best at each charge that the defect held. A relaxation stops, often at its first step in the second functional, once it is predicted to gain under 4 meV more in the first or 8 meV in the second, and that gain is counted. One that runs out of steps may have up to 50 meV left. The size correction (after Kumagai and Oba) uses a static permittivity of 6.7 to 14.2 by axis.", "The 4f electrons of Nd are held in the core, so any band edge, level or trapping that they would bring is left out.", "The remaining notes are on the crystal's structure and ground state.", "In a wide-gap oxide of Ti, V, Nb, Ta, Mo or W, the gap in r²SCAN is typically 0 to 15% below the measured edge of absorption, by our tests."], "caution": "Some of these results are doubtful; see the notes after them.", "structure": {"cell": {"a": 6.709, "b": 9.698, "c": 5.514, "beta": 100.68}, "sites": [["Ca", "4g", 0, 0.3122, 0], ["Ta", "4i", 0.255, 0, 0.3906], ["O", "2c", 0, 0, 0.5], ["O", "4i", 0.4345, 0, 0.707], ["O", "8j", 0.2265, 0.1588, 0.2055]], "relaxed_in": "r²SCAN", "starting_structure": "a calculated one from the Alexandria database"}, "values": {"host_band_gap_eV": 6.25, "stable_charges": [1, 0, -1], "transition_levels": [{"charges": "+1/0", "above_valence_band_eV": 5.07, "below_conduction_band_eV": 1.18, "kind": "electron localised at the defect"}, {"charges": "0/-1", "above_valence_band_eV": null, "below_conduction_band_eV": null}], "formation_energy_with_fermi_level_at_valence_band_top_eV": {"+1": -3.96, "0": 1.1, "-1": 7.02}, "formation_energy_with_fermi_level_in_mid_gap_eV": -0.84, "growth_for_these_energies": {"favours_the_defect": "most", "chemical_potentials_from_elements_at_0_K_eV": {"Nd": -2.81, "Ca": -2.35}, "in_equilibrium_with": ["the phases into which the crystal would decompose, in its place", "elemental Ta", "solid Ca₅Ta₄O₁₅ (structure by analogy)", "solid CaTa₂O₆ from the Materials Project", "solid NdTaO₄ from the Materials Project"]}, "unpaired_electrons_outside_4f_shells": {"+1": 0, "0": 1, "-1": 0}, "capture_of_a_carrier": {"charge_before": 0, "captures": "hole", "zero_phonon_line_eV": 5.07, "relaxation_energy_eV": 1.06, "mean_phonon_energy_meV": 79, "huang_rhys_factor": 13.5, "classical_barrier_to_nonradiative_capture_eV": 3.79, "emission_peak_if_radiative_eV": 4.01, "emission_width_at_300_K_eV": 0.71}}, "ground_state": {"method": "r²SCAN", "program": "our DFT code", "energy_above_hull_meV_per_atom": 58, "magnetic_order": "none"}, "notes_on_the_results": {"notes": ["Aligned by the mean electrostatic potential, HSE06's valence-band top lies 0.72 eV below r²SCAN's, and its conduction-band bottom 0.41 eV above r²SCAN's, whose gap is 5.12 eV with the supercell's settings. These values leave out spin–orbit coupling, which narrows the ground state's gap by 0.05 eV. Unless it is said below, a deep level stays put while those edges move, so its depth changes by that edge's shift.", "At the level (+1/0) the electron is localised on a single Ta (one with 5 O neighbours). Its energy is taken from the orbital that it fills, in the distorted cell with that orbital empty, since r²SCAN would spread it out, and moves with the conduction-band bottom from r²SCAN to HSE06. The level (0/−1) isn't settled, since if the localised electron comes out too deep, it comes out too near the conduction band. The crossing (+1/−1) doesn't depend on that, and lies 5.49 eV above the valence-band top.", "At a charge of +1, it has 6 O at 2.28 to 2.40 Å, where Ca had 6 O at 2.27 to 2.42 Å. At a charge of −1, it has 6 O at 2.28 to 2.43 Å, where Ca had 6 O at 2.27 to 2.42 Å. At a charge of 0 the defect has the localised electron. 69% of its orbital is on one Ta, with 8% on another Ta nearby. The first Ta's 5 bonds to O, of 1.84 to 2.28 Å, change by between −0.01 and +0.09 Å.", "These energies put the crystal 49 meV per atom above its competing phases of other formulas, so it is taken as level with them, which narrows the chemical potentials' range or fixes them.", "At a charge of 0 the defect can capture a hole from the valence-band top, which frees 5.07 eV. The atoms then move, by 2.4 amu^½ Å in mass-weighted distance, and give 1.06 eV to phonons, so the emission peaks at 4.01 eV. Of that relaxation, 0.34 eV is the correction for the cell's size, mostly for the ions' polarisation beyond it. The motion and its forces are only those within the cell. By the forces that set off that motion, the phonons' mean energy is 79 meV, and so the Huang–Rhys factor is 13. That makes the band 0.68 eV wide at half its height in the cold, and 0.71 eV at 300 K. The two states' parabolas cross 3.8 eV up, which is the classical barrier to capture without light. Any error in HSE06's gap passes into these energies. Stiff modes rule the phonons' mean energy, so the Huang–Rhys factor is a lower bound. This isn't the light of a transition within Nd's own d or f shells, which wasn't calculated. The hole is taken from its band's edge, though by this method it first traps itself in this crystal, by 0.75 eV, which would lower the zero-phonon line by as much. In our tests in GaN, this method's emission peaks were 0.15 to 0.9 eV too low.", "By this method an electron also traps itself in the perfect crystal, by 0.74 eV, so no more than the rest of its depth binds it to the defect.", "These numbers aren't settled, and are only for information. Counted from the valence-band top, the runs put the level (0/−1) at 5.91 eV.", "O₂ is taken as no richer than at 1000 K and 1 bar, and all else is at 0 K. With the Fermi level less than 3.96 eV above the valence-band top its energy is below zero, so it would form until it had pushed the Fermi level back.", "The charge 0 may not be stable, since its electron moves with a band edge that may lie far beyond HSE06's. Only the nearest neighbours are listed, so longer bonds may be left out. In such a compound of Ta, HSE06's gap may be too wide as well as too narrow, and the levels' depths err with it. The edges' error also passes into the formation energies of charged states, and of those with a shallow or localised carrier.", "The remaining notes are on the crystal's structure and ground state.", "The crystal lies 58 meV per atom above another structure of this formula, one built by analogy with a form of Ca₂Nb₂O₇, in space group P2_1.", "Another structure of this formula, a measured one (COD 1001177) in space group Fd-3m, lies 42 meV per atom below the crystal."]}, "run_times": {"this_property": ["Our DFT code, r²SCAN single point (11 atoms, 60 k-points): 6 s on 4 vCPUs (AMD EPYC).", "Our DFT code, HSE06 single point with band energies (11 atoms, 30 k-points, bands at 7 k-points): 57 s on 16 vCPUs (AMD EPYC).", "Our DFT code, r²SCAN single point with band energies (11 atoms, 135 k-points, bands at 4 k-points): 7 s on 4 vCPUs (AMD EPYC).", "Our DFT code, r²SCAN DFPT Γ-point phonons, permittivity and Born charges with their ground state (11 atoms, 60 k-points, further k-points of its own for the field's response): 20 s on 16 vCPUs (AMD EPYC).", "pydefect, finite-size charge corrections, 17 runs: 2 to 5 s each on 4 vCPUs (AMD EPYC), summing to 48 s.", "Its runs, timed or not, include those on the perfect crystal, and any on an element, but not those behind its hull of competing phases."]}}